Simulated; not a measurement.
{"formula": "KDy2Cl7", "space_group": "P2_1/c", "property": "band gap", "method": {"name": "HSE06, without phonons or spin–orbit coupling", "program": "our DFT code"}, "notes": ["Real 4f levels can lie within the gap, and absorb light below it.", "The remaining notes are on the crystal's structure and ground state.", "Dy is calculated as trivalent, with its 4f electrons held in the core, so their moment and levels are left out. Its PAW file is pslibrary's, regenerated with an added f projector that was set by agreement with VASP."], "caution": "The crystal's structure or ground state is in some doubt; see the notes after the results.", "structure": {"cell": {"a": 6.82, "b": 12.525, "c": 12.459, "beta": 90.4}, "sites": [["K", "4e", 0.3018, 0.2089, 0.4591], ["Dy", "4e", 0.2097, 0.6614, 0.7532], ["Dy", "4e", 0.2872, 0.5363, 0.2626], ["Cl", "4e", 0.0153, 0.6713, 0.3349], ["Cl", "4e", 0.0627, 0.067, 0.6217], ["Cl", "4e", 0.0605, 0.0918, 0.8852], ["Cl", "4e", 0.2357, 0.6844, 0.0994], ["Cl", "4e", 0.4222, 0.5223, 0.8716], ["Cl", "4e", 0.4556, 0.5707, 0.6132], ["Cl", "4e", 0.5072, 0.7085, 0.3197]], "relaxed_in": "r²SCAN+rVV10", "starting_structure": "a measured one from the Crystallography Open Database"}, "values": {"band_gap_eV": 5.85, "gap_type": "direct", "valence_top_at": "Γ", "conduction_bottom_at": "Γ", "least_direct_gap_eV": 5.85}, "ground_state": {"method": "r²SCAN+rVV10", "program": "our DFT code", "energy_above_hull_meV_per_atom": 0, "band_gap_eV": 4.95, "magnetic_order_without_4f_moments": "none"}, "notes_on_the_results": {"notes": ["The remaining notes are on the crystal's structure and ground state.", "The crystal's relaxation moved far from the starting structure."], "on_the_method": {"known_error": "In our tests on ten ionic halides to which it gave 4 to 6 eV, HSE06 was 1.1 to 2.6 eV narrower than the measured band gap."}}, "run_times": {"this_property": ["Our DFT code, HSE06 single point with band energies (40 atoms, 6 k-points, bands at 6 k-points): 8.2 min on 32 vCPUs (AMD EPYC)."]}}